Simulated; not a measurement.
{"formula": "HfRh3Al2", "space_group": "P4/mmm", "property": "Bader charges", "method": {"name": "r²SCAN, with Bader's analysis of the density", "program": "our DFT code", "known_error": "In our tests on over 100 crystals, our DFT code's and VASP's mean charges of an element differed by 0.01 e in the median, and by about 0.3 e at most, in perchlorates, where our DFT code's match a calculation with all the electrons."}, "notes": ["Sites are numbered by element in the order of the structure's list, and are given only where an element's atoms differ by 0.05 e or more.", "A Bader charge is not an oxidation state: in a salt it's usually smaller, and in an alloy it also counts how the atoms share the space.", "Our own script averages the atoms' charges, and gives any maximum of the density on a bond between two like atoms of a non-metal or metalloid to those atoms.", "Electrons between the atoms, as in an electride, count as an atom's unless the density has a maximum there.", "The values leave out spin–orbit coupling."], "values": {"mean_charges_e": {"Hf": 1.57, "Rh": -1.87, "Al": 2.02}, "charges_of_unlike_sites_e": {"Rh1": -2.02, "Rh2": -1.79}, "mean_basin_volumes_Å3": {"Hf": 13.0, "Rh": 21.1, "Al": 5.3}}, "structure": {"cell": {"a": 2.973, "c": 9.846}, "sites": [["Hf", "1a", 0, 0, 0], ["Rh", "1d", 0.5, 0.5, 0.5], ["Rh", "2h", 0.5, 0.5, 0.1927], ["Al", "2g", 0, 0, 0.3446]], "relaxed_in": "r²SCAN", "starting_structure": "a calculated one from the Alexandria database"}, "ground_state": {"method": "r²SCAN", "program": "our DFT code", "energy_above_hull_meV_per_atom": 55, "magnetic_order": "none"}, "run_times": {"this_property": ["Our DFT code, r²SCAN single point with Bader charges (6 atoms, 972 k-points): 19 s on 4 vCPUs (AMD EPYC)."]}}